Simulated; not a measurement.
{"formula": "TlAlSiO4", "space_group": "Pnma", "property": "electric field gradients and quadrupole couplings", "method": {"name": "r²SCAN", "program": "dft", "known_error": "In our tests on 74 crystals, 83 quadrupole couplings of various elements lay typically 10% from the measured ones, and within 25% four times in five, though small ones can be far off."}, "notes": ["The gradients are for atoms at rest. Vzz is the tensor's principal value of largest size. A coupling is the size of eQVzz/h, for the isotope's tabulated quadrupole moment Q (Stone, IAEA, INDC(NDS)-0833, 2021). A site's number counts its element's sites in the structure's order.", "Spin–orbit coupling is left out, which can move the gradients at and beside Tl. In our tests it moved some heavy elements' by next to nothing, and Bi's in Bi₂Se₃ by over half.", "We haven't compared a gradient at Tl with measurement, so the known error doesn't cover it.", "The remaining notes are on the crystal's structure and ground state.", "The gap in r²SCAN is typically 20 to 30% too narrow, by our tests.", "With spin–orbit coupling a gap in r²SCAN is usually too narrow, so it needn't be nearer the real one than the gap without."], "caution": "Some of these results are doubtful; see the notes after them.", "values": {"sites": {"Tl": {"Vzz_1e21_V_per_m2": -4.36, "asymmetry": 0.27}, "Al": {"Vzz_1e21_V_per_m2": 0.59, "asymmetry": 0.25, "Vzz_axis": "along b", "isotope": "27Al", "quadrupole_coupling_size_MHz": 2.11, "highest_NQR_line_MHz": 0.625}, "Si": {"Vzz_1e21_V_per_m2": 0.83, "asymmetry": 0.91}, "O1": {"Vzz_1e21_V_per_m2": 6.95, "asymmetry": 0.07, "isotope": "17O", "quadrupole_coupling_size_MHz": 4.3, "highest_NQR_line_MHz": 1.29}, "O2": {"Vzz_1e21_V_per_m2": 6.48, "asymmetry": 0.12, "isotope": "17O", "quadrupole_coupling_size_MHz": 4.01, "highest_NQR_line_MHz": 1.2}, "O3": {"Vzz_1e21_V_per_m2": 5.08, "asymmetry": 0.28, "isotope": "17O", "quadrupole_coupling_size_MHz": 3.14, "highest_NQR_line_MHz": 0.929}}}, "structure": {"cell": {"a": 8.198, "b": 5.408, "c": 9.51}, "sites": [["Tl", "4c", 0.009, 0.25, 0.1834], ["Al", "4c", 0.3079, 0.25, 0.9124], ["Si", "4c", 0.2087, 0.25, 0.5731], ["O", "4c", 0.0148, 0.25, 0.562], ["O", "4c", 0.269, 0.25, 0.734], ["O", "8d", 0.2146, 0.5075, 0.9932]], "relaxed_in": "r²SCAN", "starting_structure": "a measured one from the Crystallography Open Database"}, "ground_state": {"method": "r²SCAN", "program": "dft", "energy_above_hull_meV_per_atom": 0, "magnetic_order": "none"}, "notes_on_the_results": {"notes": ["By Löwdin's projections, Al's p orbital along the axis of Vzz holds 0.40 electrons, and the two across it 0.40 each on average. These counts move charge from anions to cations, so they compare only between sites with like neighbours, and to about 0.03 electron. In our tests an imbalance of under 0.2 electron followed the gradient poorly.", "Where the asymmetry is near 1, Vzz's sign and axis say little.", "The remaining notes are on the crystal's structure and ground state.", "The crystal's relaxation began in space group P2_1/c with 28 atoms in the primitive cell, and ended within 0.03 Å of the higher symmetry of space group Pnma.", "Learned potentials relaxed some other structures of this formula and put them higher, and DFT didn't calculate them, so one may still be lower."]}, "run_times": {"this_property": ["r²SCAN single point with electric field gradients (28 atoms, 90 k-points): 8 s on 16 vCPUs (AMD EPYC).", "r²SCAN single point (28 atoms, 90 k-points): 14 s on 16 vCPUs (AMD EPYC).", "Together these used 5.9 vCPU-minutes."]}}